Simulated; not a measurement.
{"material": "amorphous La₀.₉Y₀.₁O₁.₅ on Si", "family": "amorphous insulators on silicon, germanium and other cubic channels", "design": {"channel": "Si", "host": "La", "guest": "Y", "share": 0.1, "nitrogen": 0}, "what": "one periodic stack of partly crystallised La₀.₉Y₀.₁O₁.₅ and Si(001), with two interfaces", "formula": "La36Y4O76Si88", "method": "A stack is periodic, with two abrupt interfaces on Si(001), and has no native oxide, interlayer, hydrogen or fixed charge. The insulator has just enough extra anions to take the electrons of the faces' cut bonds. The insulator was melted and quenched between the faces by the learned potential PET-MAD, with every mass set to 25 u, under restraints that keep the channel whole, its back bonds free of anions, the anions apart and the film unpolarised. Then r²SCAN relaxed it for up to about eight steps at one k-point, with the channel's inner planes held, and lined up the two sides by the potentials at their atoms. The insulator's edges are medians over 6 cells of the glass alone, which PET-MAD quenched and r²SCAN relaxed. They are from PBE0 with 1/ε∞ of exact exchange, in one snapshot of PET-MAD's zero-point and 300 K vibrations. The channel's edges are HSE06's at r²SCAN's lattice, with the valence edge raised as spin–orbit coupling raises r²SCAN's. The code is our DFT code, but for the channel's lattice and spin–orbit shift and the glass's ε∞, which are VASP's.", "check_against_measurements": {"summary": "This method failed its check, against internal photoemission from one group on 12 channels and photoemission from seven groups on silicon. Between channels, a change in the insulator's conduction edge over the channel's valence edge was 0.68 eV off (root mean square), where 0.5 was allowed and predicting no change gives 0.70. A change of insulator was 0.69 eV off for electrons, against 0.64, and 0.87 for holes, against 0.92. Without silica, both were about twice as far off as predicting no change. Against internal photoemission, the conduction edges of insulators other than silica lay 0.5 eV too low on silicon, on average, and 0.5 eV too high on germanium. Barriers for holes were 0.7 eV too high on average, and Al₂O₃'s and HfO₂'s on silicon 0.9 to 2.3 eV too high. Nine of the alloy channels weren't compared, SiGe among them. The channel's gap, which the barrier for electrons subtracts, is unchecked, as are the density, the permittivity and the bonds.", "properties": {}}, "caveats": ["The potential feels no long-range field, and it sets where the ions near the interface end up, and so the interface's dipole. Melting eight pairs again in r²SCAN moved their mean barriers by up to 0.7 eV, and the standard errors leave that out.", "A stack has a gap if r²SCAN gives it over 0.3 eV at its one k-point. The others are averaged in, and the mean is unsound if they are the majority.", "By our own rule, a cell is partly crystallised if its cations' strongest Bragg peak is over half a perfect crystal's. Glassy ones have 0.15 to 0.4 of it, and some lie between.", "The hybrid's gaps of these glasses can miss those of real films by about 2 eV either way. Silica's is 9.9 eV against a measured 8.9 (Afanas'ev and Stesmans, 2000)."], "against_photoemission": "This very pair wasn't compared. In the check's AlLaO₃ on Si, the insulator's conduction edge over the channel's valence edge is within 0.1 eV of one group's measured value, and the barrier for holes is 0.36 eV above what follows from that group's gap of the insulator. In the check's LaLuO₃ on Si, the insulator's conduction edge over the channel's valence edge is 0.12 eV below one group's measured value, and the barrier for holes is 0.21 eV above what follows from that group's gap of the insulator. In the check's LaScO₃ on Si, the insulator's conduction edge over the channel's valence edge is 0.18 eV below one group's measured value, and the barrier for holes is within 0.1 eV of what follows from that group's gap of the insulator. This design may miss by another amount.", "this_stack": {"electron_barrier_ev": 1.992, "hole_barrier_ev": 2.016, "r2scan_gap_at_one_k_point_ev": 1.162}, "mean_of_all_stacks": {"electron_barrier_ev": 1.747, "hole_barrier_ev": 2.261, "percent_with_a_gap": 100.0}, "partly_crystallised": true, "strongest_bragg_peak_of_the_cations": 0.522, "mean_atom_of_the_channel_faces": {"bonds_to_insulator_anions": 2.0, "bonds_to_insulator_cations": 0.0, "bonds_along_the_face": 0.0, "share_with_under_four_bonds": 0.0}, "largest_force_left_ev_angstrom": 0.329, "quench_ps": 14.4, "structure_from_learned_potential": {"lattice_angstrom": [[10.88, 0.0, 0.0], [0.0, 10.88, 0.0], [0.0, 0.0, 31.549]], "sites_fractional": [["Si", 0.976, 0.9753, 0.4334], ["Si", 0.2647, 0.2624, 0.4283], ["Si", 0.0137, 0.5238, 0.4278], ["Si", 0.2293, 0.7297, 0.429], ["Si", 0.5185, 0.0207, 0.4346], ["Si", 0.7223, 0.2333, 0.4325], ["Si", 0.4846, 0.4701, 0.4285], ["Si", 0.7671, 0.7702, 0.4312], ["Si", 0.1202, 0.3733, 0.3881], ["Si", 0.3762, 0.1198, 0.3885], ["Si", 0.1199, 0.874, 0.3884], ["Si", 0.378, 0.6232, 0.389], ["Si", 0.6239, 0.3679, 0.3855], ["Si", 0.8697, 0.1222, 0.3914], ["Si", 0.6255, 0.8806, 0.3899], ["Si", 0.872, 0.6303, 0.3865], ["Si", 0.9953, 0.2461, 0.3463], ["Si", 0.2482, 0.9981, 0.3456], ["Si", 0.9996, 0.7507, 0.3436], ["Si", 0.2494, 0.4995, 0.3452], ["Si", 0.4963, 0.246, 0.3436], ["Si", 0.7498, 0.0007, 0.3452], ["Si", 0.5017, 0.7519, 0.3464], ["Si", 0.749, 0.4994, 0.3449], ["Si", 0.125, 0.125, 0.3017], ["Si", 0.375, 0.375, 0.3017], ["Si", 0.125, 0.625, 0.3017], ["Si", 0.375, 0.875, 0.3017], ["Si", 0.625, 0.125, 0.3017], ["Si", 0.875, 0.375, 0.3017], ["Si", 0.625, 0.625, 0.3017], ["Si", 0.875, 0.875, 0.3017], ["Si", 0.0, 0.0, 0.2586], ["Si", 0.25, 0.25, 0.2586], ["Si", 0.0, 0.5, 0.2586], ["Si", 0.25, 0.75, 0.2586], ["Si", 0.5, 0.0, 0.2586], ["Si", 0.75, 0.25, 0.2586], ["Si", 0.5, 0.5, 0.2586], ["Si", 0.75, 0.75, 0.2586], ["Si", 0.125, 0.375, 0.2155], ["Si", 0.375, 0.125, 0.2155], ["Si", 0.125, 0.875, 0.2155], ["Si", 0.375, 0.625, 0.2155], ["Si", 0.625, 0.375, 0.2155], ["Si", 0.875, 0.125, 0.2155], ["Si", 0.625, 0.875, 0.2155], ["Si", 0.875, 0.625, 0.2155], ["Si", 0.0, 0.25, 0.1724], ["Si", 0.25, 0.0, 0.1724], ["Si", 0.0, 0.75, 0.1724], ["Si", 0.25, 0.5, 0.1724], ["Si", 0.5, 0.25, 0.1724], ["Si", 0.75, 0.0, 0.1724], ["Si", 0.5, 0.75, 0.1724], ["Si", 0.75, 0.5, 0.1724], ["Si", 0.125, 0.125, 0.1293], ["Si", 0.375, 0.375, 0.1293], ["Si", 0.125, 0.625, 0.1293], ["Si", 0.375, 0.875, 0.1293], ["Si", 0.625, 0.125, 0.1293], ["Si", 0.875, 0.375, 0.1293], ["Si", 0.625, 0.625, 0.1293], ["Si", 0.875, 0.875, 0.1293], ["Si", 0.998, 0.0042, 0.0869], ["Si", 0.2526, 0.2471, 0.0853], ["Si", 0.0003, 0.4992, 0.0844], ["Si", 0.2497, 0.7516, 0.085], ["Si", 0.4993, 0.0002, 0.0845], ["Si", 0.7515, 0.2505, 0.0841], ["Si", 0.5014, 0.4998, 0.0861], ["Si", 0.7524, 0.7467, 0.0865], ["Si", 0.1278, 0.3721, 0.042], ["Si", 0.3751, 0.123, 0.0388], ["Si", 0.1221, 0.8821, 0.0438], ["Si", 0.3781, 0.6252, 0.0424], ["Si", 0.6275, 0.3795, 0.041], ["Si", 0.8818, 0.1285, 0.0404], ["Si", 0.6306, 0.8735, 0.0437], ["Si", 0.8733, 0.6235, 0.0406], ["Si", 0.0254, 0.2359, 0.9952], ["Si", 0.2221, 0.017, 0.9962], ["Si", 0.9813, 0.7741, 0.002], ["Si", 0.2719, 0.4796, 0.0008], ["Si", 0.4861, 0.2734, 0.9984], ["Si", 0.7725, 0.9809, 0.0009], ["Si", 0.5255, 0.7302, 0.0013], ["Si", 0.7319, 0.5192, 0.9949], ["O", 0.4773, 0.7833, 0.9559], ["La", 0.2789, 0.961, 0.7164], ["La", 0.9774, 0.2828, 0.5099], ["La", 0.7984, 0.0559, 0.8179], ["La", 0.2654, 0.8256, 0.6093], ["O", 0.1593, 0.4491, 0.7049], ["O", 0.0369, 0.6466, 0.79], ["O", 0.9588, 0.4925, 0.4746], ["O", 0.2666, 0.9624, 0.7949], ["O", 0.4334, 0.4335, 0.6756], ["O", 0.3703, 0.3708, 0.4396], ["O", 0.6923, 0.8551, 0.7973], ["O", 0.4146, 0.1404, 0.6983], ["O", 0.9098, 0.4946, 0.8498], ["O", 0.5099, 0.3468, 0.7734], ["La", 0.3377, 0.3811, 0.5199], ["O", 0.1419, 0.4337, 0.8788], ["O", 0.2691, 0.779, 0.4755], ["La", 0.4851, 0.5495, 0.6056], ["O", 0.9723, 0.303, 0.9534], ["O", 0.4438, 0.4033, 0.8696], ["O", 0.6686, 0.5944, 0.8346], ["O", 0.5383, 0.5022, 0.4753], ["La", 0.9717, 0.8963, 0.9036], ["La", 0.0832, 0.1052, 0.6113], ["O", 0.2797, 0.6217, 0.632], ["O", 0.0332, 0.0251, 0.4775], ["O", 0.1316, 0.4098, 0.5445], ["O", 0.5731, 0.0832, 0.7935], ["La", 0.2964, 0.3274, 0.9072], ["La", 0.945, 0.2582, 0.7227], ["O", 0.4283, 0.3524, 0.5811], ["O", 0.1475, 0.1465, 0.7385], ["La", 0.481, 0.9053, 0.8207], ["O", 0.9664, 0.5456, 0.6413], ["O", 0.3941, 0.1163, 0.8796], ["La", 0.8966, 0.9414, 0.6852], ["O", 0.7282, 0.3041, 0.7215], ["La", 0.984, 0.5311, 0.9162], ["O", 0.1792, 0.7641, 0.7245], ["La", 0.27, 0.7272, 0.9247], ["O", 0.8788, 0.0851, 0.8884], ["La", 0.3455, 0.6368, 0.7098], ["O", 0.8407, 0.0728, 0.7414], ["O", 0.2671, 0.2735, 0.8091], ["Y", 0.8003, 0.5707, 0.6034], ["La", 0.2023, 0.7581, 0.8063], ["O", 0.6409, 0.6563, 0.6499], ["La", 0.6061, 0.8797, 0.6208], ["O", 0.1249, 0.9445, 0.6542], ["La", 0.4092, 0.1792, 0.6224], ["O", 0.9104, 0.1622, 0.653], ["O", 0.9292, 0.1311, 0.5569], ["La", 0.4905, 0.013, 0.9341], ["O", 0.2246, 0.5252, 0.9545], ["O", 0.6017, 0.0976, 0.607], ["O", 0.3733, 0.3718, 0.9852], ["O", 0.7077, 0.0404, 0.9599], ["La", 0.8559, 0.7192, 0.8163], ["O", 0.8564, 0.7658, 0.725], ["O", 0.777, 0.4741, 0.9485], ["O", 0.5931, 0.8986, 0.8853], ["La", 0.466, 0.5424, 0.8122], ["La", 0.0893, 0.4418, 0.8086], ["O", 0.4554, 0.9584, 0.4756], ["La", 0.6359, 0.6969, 0.9003], ["O", 0.8738, 0.8686, 0.4498], ["O", 0.8412, 0.7343, 0.8927], ["O", 0.2081, 0.247, 0.6394], ["O", 0.555, 0.5867, 0.741], ["La", 0.77, 0.23, 0.9225], ["O", 0.8784, 0.8791, 0.9839], ["La", 0.7656, 0.4006, 0.8054], ["O", 0.9512, 0.2455, 0.8002], ["La", 0.7661, 0.2324, 0.6019], ["O", 0.6908, 0.246, 0.8529], ["O", 0.405, 0.8641, 0.6611], ["O", 0.538, 0.2293, 0.9528], ["O", 0.2212, 0.2171, 0.4755], ["La", 0.131, 0.1134, 0.8104], ["La", 0.9028, 0.8846, 0.5423], ["Y", 0.6221, 0.4548, 0.6952], ["O", 0.3915, 0.7198, 0.8594], ["O", 0.7057, 0.7065, 0.4722], ["La", 0.3128, 0.309, 0.7319], ["O", 0.9081, 0.461, 0.7533], ["La", 0.6389, 0.7767, 0.7299], ["O", 0.2772, 0.0539, 0.5724], ["Y", 0.7519, 0.516, 0.503], ["O", 0.6178, 0.1307, 0.4475], ["O", 0.1278, 0.1288, 0.9794], ["Y", 0.4862, 0.233, 0.8304], ["La", 0.1539, 0.4482, 0.6306], ["O", 0.829, 0.8835, 0.6079], ["O", 0.9668, 0.9141, 0.8278], ["O", 0.6283, 0.6283, 0.9829], ["La", 0.2428, 0.9893, 0.5043], ["O", 0.7768, 0.3091, 0.4723], ["O", 0.3319, 0.5836, 0.5337], ["La", 0.1043, 0.6242, 0.5238], ["O", 0.1228, 0.7497, 0.8776], ["O", 0.1259, 0.6213, 0.4427], ["La", 0.0071, 0.6187, 0.7149], ["O", 0.6796, 0.9475, 0.6856], ["O", 0.2813, 0.5592, 0.7777], ["La", 0.4856, 0.7185, 0.506], ["O", 0.6858, 0.4144, 0.6289], ["O", 0.4558, 0.7964, 0.5711], ["O", 0.902, 0.6658, 0.5437], ["O", 0.1112, 0.8434, 0.5472], ["O", 0.046, 0.7264, 0.9588], ["O", 0.432, 0.8106, 0.7546], ["La", 0.621, 0.1259, 0.7244], ["O", 0.8386, 0.401, 0.5539], ["O", 0.2685, 0.9447, 0.954], ["O", 0.6364, 0.5945, 0.5531]]}, "structure_after_r2scan": {"lattice_angstrom": [[10.88, 0.0, 0.0], [0.0, 10.88, 0.0], [0.0, 0.0, 31.549]], "sites_fractional": [["Si", 0.9745, 0.9755, 0.4331], ["Si", 0.267, 0.2629, 0.4297], ["Si", 0.0125, 0.519, 0.4282], ["Si", 0.2278, 0.7268, 0.4293], ["Si", 0.5182, 0.0196, 0.4346], ["Si", 0.7206, 0.232, 0.4327], ["Si", 0.4837, 0.4689, 0.4309], ["Si", 0.7651, 0.7697, 0.4321], ["Si", 0.122, 0.3716, 0.3886], ["Si", 0.3767, 0.1211, 0.3886], ["Si", 0.1199, 0.8732, 0.3887], ["Si", 0.3778, 0.6211, 0.3898], ["Si", 0.6212, 0.3677, 0.3863], ["Si", 0.8692, 0.1226, 0.3913], ["Si", 0.6246, 0.8791, 0.3899], ["Si", 0.8702, 0.628, 0.3876], ["Si", 0.9959, 0.2459, 0.3462], ["Si", 0.2482, 0.9983, 0.3457], ["Si", 0.9981, 0.7491, 0.3441], ["Si", 0.2496, 0.4986, 0.3454], ["Si", 0.4963, 0.2463, 0.3435], ["Si", 0.7492, 0.9999, 0.3452], ["Si", 0.5007, 0.7505, 0.3464], ["Si", 0.7475, 0.4982, 0.3452], ["Si", 0.125, 0.125, 0.3017], ["Si", 0.375, 0.375, 0.3017], ["Si", 0.125, 0.625, 0.3017], ["Si", 0.375, 0.875, 0.3017], ["Si", 0.625, 0.125, 0.3017], ["Si", 0.875, 0.375, 0.3017], ["Si", 0.625, 0.625, 0.3017], ["Si", 0.875, 0.875, 0.3017], ["Si", 0.0, 0.0, 0.2586], ["Si", 0.25, 0.25, 0.2586], ["Si", 0.0, 0.5, 0.2586], ["Si", 0.25, 0.75, 0.2586], ["Si", 0.5, 0.0, 0.2586], ["Si", 0.75, 0.25, 0.2586], ["Si", 0.5, 0.5, 0.2586], ["Si", 0.75, 0.75, 0.2586], ["Si", 0.125, 0.375, 0.2155], ["Si", 0.375, 0.125, 0.2155], ["Si", 0.125, 0.875, 0.2155], ["Si", 0.375, 0.625, 0.2155], ["Si", 0.625, 0.375, 0.2155], ["Si", 0.875, 0.125, 0.2155], ["Si", 0.625, 0.875, 0.2155], ["Si", 0.875, 0.625, 0.2155], ["Si", 0.0, 0.25, 0.1724], ["Si", 0.25, 0.0, 0.1724], ["Si", 0.0, 0.75, 0.1724], ["Si", 0.25, 0.5, 0.1724], ["Si", 0.5, 0.25, 0.1724], ["Si", 0.75, 0.0, 0.1724], ["Si", 0.5, 0.75, 0.1724], ["Si", 0.75, 0.5, 0.1724], ["Si", 0.125, 0.125, 0.1293], ["Si", 0.375, 0.375, 0.1293], ["Si", 0.125, 0.625, 0.1293], ["Si", 0.375, 0.875, 0.1293], ["Si", 0.625, 0.125, 0.1293], ["Si", 0.875, 0.375, 0.1293], ["Si", 0.625, 0.625, 0.1293], ["Si", 0.875, 0.875, 0.1293], ["Si", 0.9995, 0.0031, 0.087], ["Si", 0.2543, 0.2458, 0.0866], ["Si", 0.0015, 0.4984, 0.0853], ["Si", 0.2513, 0.7502, 0.0858], ["Si", 0.5009, 0.9992, 0.085], ["Si", 0.7526, 0.2493, 0.0848], ["Si", 0.5025, 0.4987, 0.0871], ["Si", 0.7529, 0.747, 0.0862], ["Si", 0.1307, 0.3712, 0.0442], ["Si", 0.3775, 0.124, 0.0407], ["Si", 0.1266, 0.8808, 0.0449], ["Si", 0.3791, 0.6238, 0.0438], ["Si", 0.6268, 0.3766, 0.0427], ["Si", 0.8836, 0.1298, 0.0408], ["Si", 0.6308, 0.8746, 0.0429], ["Si", 0.8776, 0.6231, 0.0413], ["Si", 0.0329, 0.2358, 0.9967], ["Si", 0.2291, 0.0169, 0.9986], ["Si", 0.9879, 0.7738, 0.0026], ["Si", 0.2749, 0.4764, 0.0029], ["Si", 0.4871, 0.2716, 0.9992], ["Si", 0.7777, 0.9811, 0.001], ["Si", 0.5247, 0.7275, 0.002], ["Si", 0.7319, 0.5165, 0.9985], ["O", 0.4757, 0.7738, 0.956], ["La", 0.2664, 0.9726, 0.7176], ["La", 0.9598, 0.2729, 0.5146], ["La", 0.7867, 0.0535, 0.8181], ["La", 0.2522, 0.8282, 0.6096], ["O", 0.1104, 0.4291, 0.7075], ["O", 0.0257, 0.636, 0.7932], ["O", 0.9618, 0.4828, 0.4751], ["O", 0.2518, 0.9619, 0.7954], ["O", 0.4284, 0.4451, 0.6829], ["O", 0.3698, 0.3714, 0.4437], ["O", 0.6832, 0.8564, 0.7984], ["O", 0.402, 0.1509, 0.7029], ["O", 0.9107, 0.4648, 0.8595], ["O", 0.5254, 0.3478, 0.7755], ["La", 0.3301, 0.3656, 0.5261], ["O", 0.1616, 0.5037, 0.8783], ["O", 0.2688, 0.7732, 0.4759], ["La", 0.4866, 0.5474, 0.6103], ["O", 0.9871, 0.3056, 0.9543], ["O", 0.4497, 0.402, 0.8727], ["O", 0.6661, 0.5878, 0.8387], ["O", 0.5433, 0.5042, 0.4763], ["La", 0.9636, 0.9001, 0.9037], ["La", 0.0805, 0.1195, 0.6125], ["O", 0.277, 0.6277, 0.637], ["O", 0.0298, 0.0257, 0.4774], ["O", 0.1243, 0.3981, 0.5511], ["O", 0.5725, 0.0855, 0.7941], ["La", 0.2829, 0.3492, 0.9039], ["La", 0.9369, 0.2725, 0.7238], ["O", 0.4345, 0.3457, 0.5852], ["O", 0.1413, 0.1565, 0.7433], ["La", 0.4753, 0.9103, 0.8224], ["O", 0.9689, 0.5733, 0.6403], ["O", 0.4192, 0.0834, 0.8747], ["La", 0.9013, 0.952, 0.6913], ["O", 0.7168, 0.28, 0.6987], ["La", 0.9786, 0.5364, 0.9216], ["O", 0.1709, 0.7673, 0.7269], ["La", 0.2702, 0.7279, 0.9226], ["O", 0.9006, 0.0979, 0.8862], ["La", 0.3504, 0.6497, 0.7118], ["O", 0.8366, 0.0796, 0.7455], ["O", 0.2409, 0.275, 0.8316], ["Y", 0.8018, 0.6153, 0.604], ["La", 0.1897, 0.7604, 0.8076], ["O", 0.5881, 0.694, 0.6569], ["La", 0.5933, 0.8876, 0.62], ["O", 0.1064, 0.9511, 0.6543], ["La", 0.3996, 0.1632, 0.6251], ["O", 0.9189, 0.1697, 0.6564], ["O", 0.9251, 0.1104, 0.5599], ["La", 0.4996, 0.007, 0.934], ["O", 0.2198, 0.5262, 0.9585], ["O", 0.6044, 0.1161, 0.6193], ["O", 0.3755, 0.3705, 0.9858], ["O", 0.725, 0.0364, 0.9574], ["La", 0.8415, 0.7211, 0.8146], ["O", 0.8571, 0.7726, 0.7291], ["O", 0.7774, 0.4674, 0.9527], ["O", 0.602, 0.8868, 0.8862], ["La", 0.4592, 0.5414, 0.8139], ["La", 0.0905, 0.4393, 0.8137], ["O", 0.4542, 0.9587, 0.4757], ["La", 0.6391, 0.6883, 0.9021], ["O", 0.8722, 0.8694, 0.4495], ["O", 0.8489, 0.7188, 0.8944], ["O", 0.2105, 0.2608, 0.6459], ["O", 0.5474, 0.5967, 0.7476], ["La", 0.7825, 0.2316, 0.9227], ["O", 0.8836, 0.8776, 0.9865], ["La", 0.7645, 0.4005, 0.8134], ["O", 0.9484, 0.2621, 0.8003], ["La", 0.753, 0.2648, 0.6176], ["O", 0.6871, 0.2376, 0.857], ["O", 0.3869, 0.9316, 0.6511], ["O", 0.5451, 0.2215, 0.9556], ["O", 0.2237, 0.2107, 0.4758], ["La", 0.1137, 0.1083, 0.8144], ["La", 0.9012, 0.8828, 0.5409], ["Y", 0.6208, 0.4524, 0.7061], ["O", 0.3866, 0.7174, 0.8565], ["O", 0.7048, 0.711, 0.4742], ["La", 0.294, 0.3187, 0.7266], ["O", 0.8445, 0.473, 0.7482], ["La", 0.638, 0.7799, 0.7286], ["O", 0.2652, 0.069, 0.5694], ["Y", 0.7531, 0.5183, 0.5067], ["O", 0.6199, 0.1265, 0.4484], ["O", 0.1312, 0.1257, 0.9823], ["Y", 0.4916, 0.2305, 0.8334], ["La", 0.1448, 0.457, 0.6303], ["O", 0.8017, 0.8265, 0.6007], ["O", 0.9493, 0.9057, 0.8274], ["O", 0.6301, 0.6256, 0.986], ["La", 0.2403, 0.9879, 0.5038], ["O", 0.7733, 0.3081, 0.4726], ["O", 0.3251, 0.5714, 0.5357], ["La", 0.1055, 0.6164, 0.5235], ["O", 0.1443, 0.8181, 0.879], ["O", 0.1224, 0.6203, 0.4424], ["La", 0.998, 0.6188, 0.7163], ["O", 0.6882, 0.9472, 0.6846], ["O", 0.2771, 0.5458, 0.7743], ["La", 0.4814, 0.7122, 0.5083], ["O", 0.6833, 0.4634, 0.637], ["O", 0.44, 0.8026, 0.5706], ["O", 0.9012, 0.6547, 0.5409], ["O", 0.1078, 0.8365, 0.5472], ["O", 0.0514, 0.7307, 0.9586], ["O", 0.4302, 0.8368, 0.7473], ["La", 0.609, 0.118, 0.7217], ["O", 0.8296, 0.3927, 0.5567], ["O", 0.2832, 0.9468, 0.9578], ["O", 0.6345, 0.6026, 0.5558]]}, "definitions": "The barrier for holes is the channel's valence edge less the insulator's, and that for electrons is the insulator's conduction edge less the channel's. By our own rule, the glass's valence edge passes over one filled level for every 20 anions, which in oxides usually puts it 0.2 to 0.7 eV under the highest, and with nitrogen can put it further. Its conduction edge passes over up to as many empty levels that are spread over fewer than ten atoms.", "run_times": ["r²SCAN and HSE06 on the channel's crystal in our DFT code (8 atoms): 26 s on 16 vCPUs (Intel Xeon).", "melt, quench and vibrations of the glass with PET-MAD, 6 runs (95 atoms): 1,788 to 1,852 s each on 4 vCPUs (AMD EPYC).", "r²SCAN relaxation of the glass in our DFT code, 6 runs (95 atoms): 297 to 774 s each on 16 vCPUs (AMD EPYC, Intel Xeon).", "levels of the glass in our DFT code, once with HSE06 and twice with dielectric-dependent PBE0, 6 runs (95 atoms): 332 to 578 s each on 16 vCPUs (AMD EPYC, Intel Xeon).", "melt and quench of the insulator on the channel with PET-MAD, 10 runs (204 atoms): 980 to 2,037 s each on 16 vCPUs (AMD EPYC).", "r²SCAN relaxation of the stack in our DFT code, 10 runs (204 atoms): 153 to 421 s each on 16 vCPUs (AMD EPYC, Intel Xeon)."]}